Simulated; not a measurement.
{"formula": "K2IrCl5·H2O", "space_group": "Pnma", "property": "effective masses", "method": {"name": "r²SCAN without spin–orbit coupling or phonons, as the bare bands' conductivity masses, averaged over each edge's carriers at 300 K", "program": "The DFT code and BoltzTraP2 26.3.1"}, "notes": ["A carrier's mass is the harmonic mean over directions.", "The distance to the next band is the least at one k-point, among the states within 0.1 eV of the edge.", "Spin–orbit coupling on its heavy atoms can change the masses markedly.", "Coordinates of k are in the reciprocal axes of the conventional cell.", "The remaining notes are on the crystal's structure and ground state.", "In our tests on compounds of Rh, Ir, Pd, Pt or Au with oxygen or a halogen, the gap in r²SCAN was typically 30 to 50% narrower than HSE06's, which may itself be too wide.", "With spin–orbit coupling a gap in r²SCAN is usually too narrow, so it needn't be nearer the real one than the gap without."], "caution": "Some of these results are doubtful; see the notes after them.", "values": {"electron_mass_mₑ": 0.9, "electron_masses_by_direction_mₑ": {"along b": 0.53, "along a": 1.3, "along c": 1.4}, "electron_density_of_states_mass_mₑ": 0.95, "effective_density_of_conduction_states_at_300_K_per_cm3": 2.3e+19, "conduction_bottom_at": "Γ", "distance_to_the_next_conduction_band_eV": 0.13, "hole_mass_mₑ": 6.1, "hole_masses_by_direction_mₑ": {"along b": 4.2, "along a": 6.8, "along c": 9.1}, "hole_density_of_states_mass_mₑ": 11, "effective_density_of_valence_states_at_300_K_per_cm3": 9.2e+20, "valence_top_at": "near k = (0, 0, 0.41)", "distance_to_the_next_valence_band_eV": 0.0}, "structure": {"cell": {"a": 13.592, "b": 9.084, "c": 7.57}, "sites": [["K", "8d", 0.1546, 0.0019, 0.1203], ["Ir", "4c", 0.3966, 0.25, 0.1971], ["O", "4c", 0.028, 0.25, 0.4439], ["H", "8d", 0.0383, 0.1634, 0.5191], ["Cl", "4c", 0.2529, 0.25, 0.3647], ["Cl", "4c", 0.3055, 0.25, 0.9304], ["Cl", "4c", 0.4908, 0.25, 0.4589], ["Cl", "8d", 0.101, 0.0094, 0.6998]], "relaxed_in": "r²SCAN", "starting_structure": "a calculated one from the Materials Project"}, "ground_state": {"method": "r²SCAN", "program": "dft", "energy_above_hull_meV_per_atom": 0, "magnetic_order": "none"}, "notes_on_the_results": {"notes": ["The valence band comes within 0.02 eV of its top at Γ too.", "The remaining notes are on the crystal's structure and ground state.", "The ground state's band edges weren't searched for again with spin–orbit coupling, so its gap with that may be too wide."], "on_the_method": {"known_error": "We have no test on bands as narrow as its holes', whose masses depend strongly on the functional, and whose real carriers often hop as small polarons."}}, "run_times": {"this_property": ["r²SCAN single point with band energies, 6 runs (44 atoms, 12 k-points): from 19 s (bands at 20 k-points) to 1.9 min (bands at 320 k-points) on 16 vCPUs (AMD EPYC), summing to 7.1 min.", "r²SCAN single point with band energies (44 atoms, 12 k-points, bands at 1 k-point): 30 s on 4 vCPUs (AMD EPYC).", "BoltzTraP2, band interpolation and Boltzmann transport (44 atoms, 16 bands, 413 irreducible k-points): 13 s on 4 vCPUs (AMD EPYC).", "Together these used 1.9 vCPU-hours."]}}